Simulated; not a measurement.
{"formula": "CuAuF6", "space_group": "R-3", "property": "refractive index and optical absorption", "method": {"name": "r²SCAN by independent particles, moved to HSE06's gap, without excitons, local fields, phonons or spin–orbit coupling", "program": "dft", "known_error": "We have no test on magnets, and in our tests on 54 other crystals with direct gaps over 1.2 eV, it missed the refractive index measured below the gap by 3% on average."}, "notes": ["Spin–orbit coupling, which is left out, narrows the band gap by an estimated 0.05 eV, and may move the onsets by as much.", "HSE06 can hold up moments and open a false gap in a compound of more than divalent copper that is really a metal.", "The onsets share the error of HSE06's gap. In our tests on 44 magnetic insulators of 3d metals, HSE06 missed the measured gap, mostly an edge of absorption, by 0.7 eV on average, and was usually too wide.", "Coordinates of k are in the reciprocal axes of the conventional cell.", "The remaining notes are on the crystal's structure and ground state.", "r²SCAN can choose the wrong magnetic order, or give one to a crystal that really has none."], "caution": "Some of these results are doubtful; see the notes after them.", "values": {"refractive_index_at_long_wavelengths": 3.2, "electronic_permittivity": 10.2, "refractive_index_at_589_nm": 1.76, "refractive_index_at_589_nm_by_polarisation": {"across c": 1.67, "along c": 1.92}, "birefringence_at_long_wavelengths": 0.159, "birefringence_at_589_nm": 0.247, "abbe_number": null, "onset_of_direct_absorption_at_1_per_μm_eV": 1.48, "onset_above_band_gap_eV": 0.22, "onset_of_direct_absorption_at_10_per_μm_eV": 1.52, "direct_absorption_at_589_nm_per_μm": 57, "efficiency_of_an_ideal_solar_cell_0.5_μm_thick_by_direct_absorption_percent": 26.3}, "structure": {"cell": {"a": 5.113, "c": 13.816}, "sites": [["Cu", "3a", 0, 0, 0], ["Au", "3b", 0, 0, 0.5], ["F", "18f", 0.0136, 0.3806, 0.7467]], "relaxed_in": "r²SCAN", "starting_structure": "a calculated one from the Open Quantum Materials Database"}, "ground_state": {"method": "r²SCAN", "program": "dft", "energy_above_hull_meV_per_atom": 41, "magnetic_order": "ferrimagnetic"}, "notes_on_the_results": {"notes": ["Every transition is moved up by 1.02 eV, which makes the least direct gap 1.45 eV, as in HSE06. The band gap in HSE06 is 1.26 eV, and without phonons nothing is absorbed between the two.", "The transition across r²SCAN's least direct gap, at the zone-boundary point k = (0.5, 0, 0.5), is weak: its Kane energy 2|p|²/m is 0.32 eV, as a mean over polarisations (0.47 across c and 0.02 along c). The first transition at that point whose mean Kane energy is 1 eV or more lies 0.17 eV higher. But absorption is strong just above that gap, so the transition across the least direct gap doesn't describe the edge.", "The polarisations' onsets lie close together: their spread, from where one reaches 1 per μm to where all do, is 0.05 eV.", "Up to 8 eV, the mean ε₂, smoothed, has peaks of 41 at 1.6 eV, 8.0 at 3.6 eV, 5.2 at 5.0 eV and 1.3 at 7.6 eV.", "Light of 589 nm lies above the direct gap, so the index there is the real part of a complex one, which we haven't tested and which can change fast with the wavelength. The mean index doesn't rise from 656 nm to 486, where it is 1.68 and 0.43, so it has no Abbe number.", "Sunlight (AM1.5G) offers 37.1 mA/cm² above the band gap of 1.26 eV, of which a film 500 nm thick on a mirror, with no reflection at its front, absorbs 29.9 by direct transitions. With only the radiative loss of a perfect absorber with that gap, a film's efficiency would be 26.3%. That is as uncertain as the absorption near the edge.", "The shift exceeds the gap that it corrects, so the strength of the absorption near the edge is uncertain. Where that absorption is strong, the index is uncertain too, even at long wavelengths. In a magnet one shift for all transitions is crude, and those within an ion's own shell, which colour many such crystals, are missing. If p, d or f levels of Au form a band edge, spin–orbit coupling mixes them, which can brighten a weak or forbidden transition, though not one that parity forbids.", "The remaining notes are on the crystal's structure and ground state.", "Without a U, the gap in r²SCAN of a compound with moments on an open d shell can be several times too narrow."]}, "run_times": {"this_property": ["HSE06 single point with band energies (8 atoms, 4×4×4 k-mesh, bands at 6 k-points, spin-polarised): 24 s on 16 vCPUs (AMD EPYC).", "r²SCAN single point with independent-particle optics, 2 runs (8 atoms, 432 k-points, spin-polarised): 48 s (1 k-point for the optics, 10 empty bands) and 23 min (24 empty bands) on 4 vCPUs (AMD EPYC).", "Together these used 1.7 vCPU-hours."]}}